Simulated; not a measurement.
{"formula": "BeSnP2", "space_group": "I-42d", "property": "point defect", "of": {"defect": "Sn on Be's site"}, "method": {"name": "r²SCAN supercell at one k-point, searched from several starting structures in PBEsol, corrected for its size, and set against HSE06's band edges", "program": "VASP 6.6.1, with our DFT code for the band edges and the permittivity, and pydefect 0.10.1 for the correction", "known_error": "This sort of defect wasn't checked systematically, but donors' levels deeper than 0.1 eV were 0.4 eV from measured ones on average, and anion vacancies' 0.6 eV; formation energies were 0.5 eV off for Schottky and Frenkel pairs, nearly all in halides, and a like calculation of neutral oxygen vacancies was 0.8 eV off."}, "notes": ["Charges from +2 to 0 were calculated, in a supercell of 48 atoms whose images lie 10.1 Å apart. There, at one mean-value k-point, away from Γ, VASP relaxed eight defect structures with PBEsol, and then, with r²SCAN, the best at each charge that the defect held. A relaxation stops, often at its first step in the second functional, once it is predicted to gain under 4 meV more in the first or 8 meV in the second, and that gain is counted. One that runs out of steps may have up to 50 meV left. The size correction (after Kumagai and Oba) uses a static permittivity of 11.7 to 11.8 by axis.", "Only the nearest neighbours are listed, so longer bonds may be left out.", "The remaining notes are on the crystal's structure and ground state.", "The gap in r²SCAN is typically 20 to 30% too narrow, by our tests."], "caution": "Some of these results are doubtful; see the notes after them.", "values": {"host_band_gap_eV": 1.64, "stable_charges": [2, 1, 0], "further_charges_may_be_stable": true, "transition_levels": [{"charges": "+2/+1", "above_valence_band_eV": 1.5, "below_conduction_band_eV": 0.14, "kind": "shallow donor"}, {"charges": "+1/0", "above_valence_band_eV": 1.61, "below_conduction_band_eV": 0.03, "kind": "shallow donor"}], "formation_energy_with_fermi_level_at_valence_band_top_eV": {"+2": -0.55, "+1": 0.95, "0": 2.56}, "formation_energy_with_fermi_level_in_mid_gap_eV": 1.09, "growth_for_these_energies": {"favours_the_defect": "most", "chemical_potentials_from_elements_at_0_K_eV": {"Sn": 0.0, "Be": -0.99}, "in_equilibrium_with": ["elemental Sn", "solid BeP₂ from the Materials Project", "solid SnP from our own calculations"]}, "opposite_growth": {"chemical_potentials_from_elements_at_0_K_eV": {"Sn": 0.0, "Be": -0.23}, "in_equilibrium_with": ["elemental Sn", "solid BeP₂ from the Materials Project", "solid Be₃P₂ (structure by analogy)"], "adds_to_formation_energy_eV": 0.76}}, "structure": {"cell": {"a": 5.408, "c": 10.874}, "sites": [["Be", "4a", 0, 0, 0], ["Sn", "4b", 0, 0, 0.5], ["P", "8d", 0.1986, 0.25, 0.125]], "relaxed_in": "r²SCAN", "starting_structure": "a calculated one from the Materials Project"}, "ground_state": {"method": "r²SCAN", "program": "our DFT code", "energy_above_hull_meV_per_atom": 5, "magnetic_order": "none"}, "notes_on_the_results": {"notes": ["Aligned by the mean electrostatic potential, HSE06's valence-band top lies 0.28 eV below r²SCAN's, and its conduction-band bottom 0.14 eV above r²SCAN's, whose gap is 1.21 eV with the supercell's settings. These values leave out spin–orbit coupling, which narrows the ground state's gap by 0.03 eV. Unless it is said below, a deep level stays put while those edges move, so its depth changes by that edge's shift.", "The level (+2/+1) is shallow: no deeper state of its electron was found by a search that began in PBEsol, and a hydrogen-like model with a calculated band mass of 0.35 free-electron masses binds it by roughly 0.14 eV. The level (+1/0) is shallow: no deeper state of its electron was found by a search that began in PBEsol, and a hydrogen-like model with a calculated band mass of 0.35 free-electron masses binds it by roughly 0.035 eV.", "At a charge of +2, it has 4 P at 2.48 Å, where Be had 4 P at 2.20 Å.", "These energies put the crystal 5 meV per atom above its competing phases of other formulas, which is within the functional's error, so it is taken as level with them, which narrows the chemical potentials' range or fixes them.", "No run was made at a negative charge, since the search stops where PBEsol shows no level of the defect's own for more electrons, so such a state isn't ruled out.", "With the Fermi level less than 0.28 eV above the valence-band top its energy is below zero, so it would form until it had pushed the Fermi level back."]}, "run_times": {"this_property": ["Our DFT code, r²SCAN single point (8 atoms, 75 k-points): 6 s on 4 vCPUs (Intel Xeon Platinum 8488C).", "Our DFT code, HSE06 single point with band energies (8 atoms, 5×5×5 k-mesh, bands at 3 k-points): 62 s on 16 vCPUs (AMD EPYC).", "Our DFT code, r²SCAN single point with band energies (8 atoms, 147 k-points, bands at 4 k-points): 7 s on 4 vCPUs (AMD EPYC).", "Our DFT code, r²SCAN DFPT Γ-point phonons, permittivity and Born charges with their ground state (8 atoms, 147 k-points, 8×8×8 k-mesh for the density and further k-points of its own for the field's response): 29 s on 16 vCPUs (AMD EPYC).", "pydefect, finite-size charge corrections, 5 runs: 2 to 3 s each on 4 vCPUs, summing to 11 s.", "Its runs, timed or not, include those on the perfect crystal, and any on an element, but not those behind its hull of competing phases."]}}